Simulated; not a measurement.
{"what": "The passage of one Li atom through graphene with a single C vacancy, at 4% biaxial tension.", "series": ["Metals through graphene with a single C vacancy, at 4% biaxial tension (the metal changes)", "Li through graphene with a single C vacancy, under biaxial tension (the strain changes)"], "method": "Plane-wave PAW DFT in our DFT code, with a smooth cutoff about 390 eV, Gaussian smearing of 0.05 eV, a dipole correction and a search for lower electronic states at each minimum and top. Structures, and every value that names no other method, are from r²SCAN+rVV10 on a shifted 2×2 k-mesh, at its own lattice constant. The values of HSE06+rVV10, rev-vdW-DF2, RPBE are single points at those structures, and not their own minima or saddles. HSE06's rVV10 has our DFT code's own fitted damping. RPBE has no dispersion. Each value under energies includes the change that r²SCAN+rVV10 gave on a shifted 4×4 k-mesh. The periodic cell is neutral, with one guest, and the sheet free-standing, with no substrate, metal film or field. Energies are static, with no zero-point or thermal terms, and with collinear spin and no spin–orbit coupling.", "search": "The learned potential PET-MAD-S 1.6 proposed the structures: it dropped the atom on up to ten spots of each face (or of one, where they're alike) and put it at 16 random places in the sheet, all within 2.3 Å of the defect's middle, and relaxed 3 ways through, of which 1 had its minima relaxed in DFT. The minima and tops given here were then relaxed in r²SCAN+rVV10, with every atom free and the cell fixed, the tops by a climbing elastic band. The atom was also dropped into the widest channel in r²SCAN+rVV10 itself. The path is the lowest over all those hops, which may be joined through copies by symmetry. Hops that looked far lower than the highest weren't climbed. No path was tried on which the atom stays behind in place of one of the sheet's, so a lower route may exist.", "lab_check": "The barriers are unchecked, as we found no measured one for a metal's passage through a known opening. Against related measurements, mostly on supported sheets or bulk crystals, r²SCAN+rVV10 missed two of our marks. Taking a top under the free atom's energy plus 0.3 eV as passable, it gave 4 of 5 reported outcomes (3 of them inferred with DFT's help), but not the only one that was blocked, Au at bilayer silica. For K on graphene it gave a binding 46% (0.46 eV) stronger, and a height just over 7% lower, than those on graphite, against marks of 25% and 7%. It met our marks on 6 bond lengths in graphene's holes (1.2% off on average; 4 are EXAFS fits of N-doped carbon powders) and on adatoms' sites and magnetism (5 of 6 right, but not Co's site).", "known_errors": "The search can miss a lower path or minimum. A second one, with other random starts and twice the effort, moved 5 of 58 random cases' barriers by over 0.1 eV: one down by 0.4 eV (53%), and four up by 8 to 14%. Another learned potential led DFT to a barrier over 0.1 eV lower in 2 of 27 (by 4 to 5%), and to such a deeper minimum in 1 of 28 (by 7% of its binding). Cells about twice as large moved 10 barriers by 0.05 eV on average (1.5% of their mean, but 45% of the smallest), and their binding energies by up to 7%, though the cases that depend most on the k-mesh weren't among them. In 4 cases VASP, on the same structures, differed by up to 0.02 eV in the barrier (at most 8%) and up to 0.13 eV in the binding energy (29% of that one).", "definitions": "A minimum counts if the guest has pulled none of the sheet's atoms from its place and lies within 3.1 Å of the defect's axis, or else only where no other was found. A landing is the lowest such one that an atom dropped from that side relaxed into, which can lie within the sheet, or at which the proposed paths stopped at over 0.5 Å from the middle on that side, if the way from there has the same top. A barrier is the path's top over that landing, so it leaves out the energy to get away again afterwards. The binding energy is the free atom's and the empty sheet's, less that of the deepest minimum that counts, which needn't lie on the path. A height is over the sheet's middle plane, as that lies about the atom. The solid metal is bcc Li.", "empty_sheet": {"cell": "C71", "unstrained_lattice_constant_A": 2.455, "faces_are_alike": true, "widest_straight_channel_radius_to_the_nuclei_A": 1.65, "buckling_A": 0.0, "cell_moment_muB": {"r²SCAN+rVV10": 2.0, "HSE06+rVV10": 2.0, "rev-vdW-DF2": 2.0, "RPBE": 2.0}, "work_function_of_the_upper_face_eV": 4.64, "about": "This is the lowest form that was found from starts near the plain cut. One whose atoms have hopped to other sites could be lower.", "largest_move_as_the_opening_relaxed_A": 0.21}, "free_atom_moment_muB": {"r²SCAN+rVV10": 1.0, "HSE06+rVV10": 1.0, "rev-vdW-DF2": 1.0, "RPBE": 1.0}, "energies": {"barrier_from_above_eV": {"r²SCAN+rVV10": 1.71, "HSE06+rVV10": 1.61, "rev-vdW-DF2": 1.74, "RPBE": 1.81}, "binding_energy_eV": {"r²SCAN+rVV10": 3.24, "HSE06+rVV10": 3.34, "rev-vdW-DF2": 3.24, "RPBE": 2.95}, "top_over_the_free_atom_eV": {"r²SCAN+rVV10": -1.53, "HSE06+rVV10": -1.72, "rev-vdW-DF2": -1.5, "RPBE": -1.14}, "deepest_minimum_over_the_solid_metal_eV": {"r²SCAN+rVV10": -1.62}, "top_over_the_solid_metal_eV": {"r²SCAN+rVV10": 0.09}, "deepest_minimum_over_an_adatom_on_the_perfect_sheet_eV": {"r²SCAN+rVV10": -1.48, "HSE06+rVV10": -1.64, "rev-vdW-DF2": -1.56, "RPBE": -1.55}, "top_over_an_adatom_on_the_perfect_sheet_eV": {"r²SCAN+rVV10": 0.23, "HSE06+rVV10": -0.03, "rev-vdW-DF2": 0.17, "RPBE": 0.26}}, "agreement": {"barrier_from_above": "The 4 functionals span 0.20 eV (12% of r²SCAN+rVV10's value), and agree on the sign.", "binding_energy": "The 4 functionals span 0.39 eV (12% of r²SCAN+rVV10's value), and agree on the sign.", "top_over_the_free_atom": "The 4 functionals span 0.58 eV (38% of r²SCAN+rVV10's value), and agree on the sign."}, "rates": {"about": "log₁₀ of the passages a second of an atom at the upper landing, by Arrhenius's law with an assumed, and not calculated, attempt frequency of 10¹³ per second. It leaves out getting away on the far side, and the atom's leaving by easier ways.", "at_100_C": {"r²SCAN+rVV10": -10.1, "HSE06+rVV10": -8.7, "rev-vdW-DF2": -10.5, "RPBE": -11.4, "spread_in_decades": 2.7}, "at_400_C": {"r²SCAN+rVV10": 0.2, "HSE06+rVV10": 0.9, "rev-vdW-DF2": 0.0, "RPBE": -0.6, "spread_in_decades": 1.5}}, "landing_from_above": {"height_A": 1.36, "nearest_neighbours_A": {"C": [2.11, 2.11, 2.11]}, "guest_hirshfeld_moment_muB": 0.09, "guest_bader_charge_e": 0.9, "largest_move_of_a_sheet_atom_A": 0.1, "cell_moment_muB": {"r²SCAN+rVV10": 3.0, "HSE06+rVV10": 3.0, "rev-vdW-DF2": 3.0, "RPBE": 3.0}, "work_function_of_the_upper_face_eV": 4.18}, "top_of_the_path": {"height_A": -0.0, "nearest_neighbours_A": {"C": [1.78, 1.78, 1.82]}, "guest_hirshfeld_moment_muB": 0.16, "guest_bader_charge_e": 0.83, "largest_move_of_a_sheet_atom_A": 0.21, "cell_moment_muB": {"r²SCAN+rVV10": 3.0, "HSE06+rVV10": 3.0, "rev-vdW-DF2": 3.0, "RPBE": 3.0}, "work_function_of_the_upper_face_eV": 4.61, "energy_of_bending_the_sheet_alone_eV": 0.52}, "path": {"about": "From above to below, in r²SCAN+rVV10, without the finer mesh. Energies count from the landing from above, and the images' include the smearing's entropy.", "steps": [{"minimum_eV": 0.0, "height_A": 1.36, "nearest_neighbours_A": {"C": [2.11, 2.11, 2.11]}}, {"hop": "climbed", "top_eV": 1.71, "images_height_A": [1.36, 1.06, -0.0, -0.87, -1.36], "images_eV": [0.0, 0.17, 1.71, 0.44, 0.0], "images_cell_moment_muB": [3.0, 3.0, 3.0, 3.0, 3.0]}, {"minimum_eV": 0.0, "height_A": -1.36, "nearest_neighbours_A": {"C": [2.11, 2.11, 2.11]}}], "crosses_this_far_from_the_axis_A": 0.1}, "structures": {"about": "Cartesian positions in Å, from r²SCAN+rVV10, of the guest and of 24 of the sheet's atoms about its way.", "cell": [[15.318, 0.0, 0.0], [-7.659, 13.265, 0.0], [0.0, 0.0, 14.0]], "empty": ["C 1.42 -0.82 0.00", "C -1.27 2.25 0.00", "C 0.03 1.68 0.00", "C -1.28 3.72 0.00", "C 1.29 -2.23 0.00", "C 2.57 -2.97 0.00", "C 2.57 0.00 0.00", "C 3.85 -0.74 0.00", "C 1.30 2.27 0.00", "C 2.57 1.50 0.00", "C 0.00 4.45 0.00", "C 1.30 3.74 0.00", "C 3.84 -2.22 0.00", "C 3.83 2.22 0.00", "C -3.86 -0.76 0.00", "C -3.85 -2.23 0.00", "C -2.59 -2.99 0.00", "C -2.58 -0.03 0.00", "C -1.44 -0.87 0.00", "C -3.82 2.20 0.00", "C -2.55 1.47 0.00", "C 0.00 -4.43 0.00", "C -1.32 -2.26 0.00", "C -0.01 -2.98 0.00"], "landing_from_above": ["Li 0.00 0.00 1.40", "C 1.43 -0.82 0.08", "C -1.28 2.26 0.03", "C 0.00 1.65 0.08", "C -1.29 3.73 0.01", "C 1.32 -2.24 0.03", "C 2.59 -2.98 0.00", "C 2.60 -0.02 0.03", "C 3.87 -0.75 0.00", "C 1.28 2.26 0.03", "C 2.57 1.48 0.02", "C 0.00 4.45 0.00", "C 1.29 3.73 0.00", "C 3.85 -2.22 0.00", "C 3.83 2.21 0.00", "C -3.87 -0.75 0.00", "C -3.85 -2.22 0.00", "C -2.59 -2.98 0.00", "C -2.60 -0.02 0.03", "C -1.43 -0.82 0.08", "C -3.83 2.21 0.01", "C -2.57 1.48 0.03", "C 0.00 -4.42 0.00", "C -1.32 -2.24 0.03", "C 0.00 -2.97 0.03"], "top_of_the_path": ["Li 0.12 0.07 0.00", "C 1.59 -0.94 0.00", "C -1.33 2.31 0.00", "C -0.02 1.85 0.00", "C -1.31 3.77 0.00", "C 1.34 -2.30 0.00", "C 2.61 -3.02 0.00", "C 2.65 -0.03 0.00", "C 3.91 -0.76 0.00", "C 1.30 2.31 0.00", "C 2.58 1.49 0.00", "C -0.01 4.48 0.00", "C 1.30 3.77 0.00", "C 3.87 -2.24 0.00", "C 3.83 2.21 0.00", "C -3.89 -0.75 0.00", "C -3.87 -2.23 0.00", "C -2.60 -3.00 0.00", "C -2.63 -0.05 0.00", "C -1.45 -0.84 0.00", "C -3.84 2.21 0.00", "C -2.59 1.48 0.00", "C 0.00 -4.43 0.00", "C -1.35 -2.25 0.00", "C -0.01 -2.98 0.00"]}, "run_times": ["relaxation with r²SCAN+rVV10 in our DFT code (2 atoms): 4 s on 8 vCPUs (AMD EPYC).", "starting structures, relaxed by the learned potential PET-MAD-S 1.6 (71 atoms): 55 s on 4 vCPUs (AMD EPYC).", "r²SCAN+rVV10 relaxations in our DFT code, with searches for lower electronic states, 16 runs (71 to 72 atoms): 135 to 1,203 s each on 16 vCPUs (AMD EPYC, Intel Xeon).", "a search for resting places and paths, by the learned potential PET-MAD-S 1.6 (72 atoms): 203 s on 8 vCPUs (AMD EPYC).", "r²SCAN+rVV10 climbing elastic band in our DFT code, with a search for lower electronic states at its top (72 atoms): 1,054 s on 16 vCPUs (AMD EPYC).", "single points in our DFT code, with searches for lower electronic states, by r²SCAN+rVV10, rev-vdW-DF2, RPBE, 4 runs (1 to 72 atoms): 26 to 826 s each on 16 vCPUs (AMD EPYC, Intel Xeon).", "HSE06+rVV10 single point in our DFT code, started from r²SCAN+rVV10's, with searches for lower electronic states, 2 runs (72 atoms): 24 to 30 s each on one H100.", "single points in our DFT code, with searches for lower electronic states, by r²SCAN+rVV10 (71 atoms): 298 s on 16 vCPUs (Intel Xeon).", "HSE06+rVV10 single point in our DFT code, started from r²SCAN+rVV10's, with searches for lower electronic states, 2 runs (1 to 71 atoms): 13 to 32 s each on one H200.", "r²SCAN+rVV10 relaxation of the solid metal in our DFT code (1 atoms): 7 s on 8 vCPUs (AMD EPYC)."]}